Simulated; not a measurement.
{"material": "amorphous Ta₈₅W₁₅ oxide", "nominal_atomic_percent": {"O": 72.03, "Ta": 23.78, "W": 4.2}, "how_its_cells_were_made": "The learned potential PET-MAD-S 1.6 cooled 6 melts of about 101 atoms (starting temperature 4100 to 4400 K) at 90 to 97 K/ps, with its pressure corrected to DFT's, to 45% of their starting temperature, and then to 300 K in a few ps. VASP, in r²SCAN+rVV10 without spin, then relaxed each glass's atoms and volume at 0 K. Springs kept the hot anions from pairing. So fast a quench leaves more disorder than a real glass has, and the composition may really crystallise or unmix.", "cells": 6, "density": {"method": "The volume that VASP's r²SCAN+rVV10 gave after the learned potential's quench.", "known_error": "It was 4% from the measured density (root mean square) in 45 oxide glasses and dense films.", "g_per_cm3": 6.9}, "thermal_conductivity": {"method": "Calculated by the harmonic theory of Allen and Feldman, in r²SCAN+rVV10 without spin, by our plane-wave PAW DFT code. That relaxed each cell's atoms again at its volume, to 0.003 eV/Å, and found its force constants by perturbation theory, at 500 eV and Γ. They were interpolated to 4×4×4 wavevectors, with the long-ranged forces of the Born charges. A mode's diffusivity sums its couplings to the others by the heat flux, and we gave that sum's delta function a Gaussian's standard deviation of 1.1 meV, which is four spacings of the lower half of the modes. The modes have Bose–Einstein statistics, and the structure is frozen at every temperature. Anharmonicity, the long free paths of sound waves, any electrons' heat and a film's interfaces are left out.", "known_error": "It usually reads low, and it failed its check on films. For about 55 bulk oxide glasses at room temperature, it gave a median 0.8 of the measured value, and 0.65 to 1.1 for eight in ten. About a quarter of those were measured as diffusivities, which we multiplied by our own heat capacities. For 19 oxide and nitride films the median was 0.8 too, but that range was 0.5 to 1.6, and it predicted the changes between one laboratory's films no better than assuming none. In–Zn and In–Ga–Zn oxides read 0.45 to 0.75, and no oxide of Hf or Zr could be checked. Other temperatures are nearly unchecked, and the cold values can be much lower still, as Si₃N₄'s was at 100 K.", "numerical_tests": "In tests on three to fourteen oxide cells each, other k-points, a higher cutoff or HSE06 moved the value at 300 K by under 2%. Twice the atoms moved Al₂O₃'s by 2%, and SiO₂'s by −1 ± 8%. VASP's force constants, with our own sum, agreed within 3% in two cells.", "cautions": ["Some of these results are doubtful; see the notes after them."], "at_300_k_w_per_m_k": 0.605, "its_standard_error_over_the_cells": 0.01, "by_cell_at_300_k_w_per_m_k": {"1": 0.597, "2": 0.621, "3": 0.637, "4": 0.565, "5": 0.615, "6": 0.595}, "thermal_diffusivity_at_300_k_mm2_per_s": 0.297, "by_temperature_w_per_m_k": {"100 K": 0.333, "150 K": 0.438, "200 K": 0.512, "250 K": 0.565, "300 K": 0.605, "400 K": 0.658, "500 K": 0.69, "600 K": 0.71}, "notes_on_the_results": {"cautions": ["In cell 1, some interpolated modes away from Γ are imaginary, and are left out."]}}, "minimum_thermal_conductivity": {"method": "Cahill and Pohl's formula, for comparison, with the speeds of sound from Voigt's averages of VASP's r²SCAN+rVV10 elastic constants. For those a learned potential proposed how the ions follow a strain.", "known_error": "For about 75 oxides and nitrides, the value at 300 K was a median 1.0 times the measured one, and 0.7 to 1.6 for eight in ten. Such cells' Young's moduli average about a fifth under the measured ones, so the speeds are probably a tenth low.", "longitudinal_and_transverse_speeds_km_per_s": [3.7, 2.1], "at_300_k_w_per_m_k": 0.68, "at_high_temperature_w_per_m_k": 0.72}, "thermodynamics": {"method": "Our harmonic sums over the same r²SCAN+rVV10 modes of our DFT code, at constant volume.", "known_error": "They weren't checked against measurements. They leave out anharmonicity, expansion, the glass transition and the configurational entropy.", "heat_capacity_j_per_g_k": {"100 K": 0.131, "150 K": 0.19, "200 K": 0.235, "250 K": 0.269, "300 K": 0.295, "400 K": 0.33, "500 K": 0.351, "600 K": 0.364}, "vibrational_entropy_at_300_k_j_per_k_and_mole_of_atoms": 20.8, "zero_point_energy_mev_per_atom": 72.0}, "vibrations": {"method": "Our sums over the same harmonic r²SCAN+rVV10 modes and Allen–Feldman diffusivities of our DFT code, with the cells pooled. A participation ratio is 1 where all atoms share a mode's energy equally.", "known_error": "They weren't checked against measurements. In four cells of various glasses, VASP's wavenumbers agreed within about 5 cm⁻¹ (root mean square). So small a cell describes the lowest band poorly, and overstates a localised mode's participation ratio.", "columns": ["per cent of the modes", "their mean diffusivity in mm²/s", "per cent of the conductivity at 300 K", "their mean participation ratio at Γ", "per cent of the infrared intensity at Γ, by the Born charges of every cell"], "by_wavenumber_per_cm": {"0 to 100": [12.0, 0.491, 26.8, 0.26, 0.9], "100 to 200": [17.6, 0.32, 24.7, 0.36, 5.2], "200 to 300": [15.9, 0.294, 19.1, 0.39, 12.2], "300 to 400": [14.1, 0.258, 13.2, 0.35, 10.7], "400 to 500": [11.7, 0.157, 5.8, 0.22, 8.7], "500 to 600": [5.9, 0.13, 2.0, 0.11, 13.9], "600 to 700": [8.3, 0.228, 4.1, 0.19, 30.8], "700 to 800": [4.4, 0.185, 1.4, 0.15, 12.5], "800 to 900": [3.3, 0.366, 1.6, 0.22, 2.6], "900 to 1000": [5.4, 0.228, 1.3, 0.19, 2.3], "1000 to 1100": [1.3, 0.047, 0.1, 0.07, 0.3]}}, "dielectric_response": {"method": "Perturbation theory in r²SCAN+rVV10 by our DFT code, on a shifted 2×2×2 mesh, with the ions' part from the harmonic modes at Γ. One soft mode can dominate that part in a cell, so these are medians over every cell.", "known_error": "These weren't themselves checked against measurements. In 356 oxide cells both constants were a median 2% above those of a method in VASP, whose static constant erred by about 25% against measured oxides. That one was 1.6 to 1.8 times too high for five of nine films with much La or Zr, and only 0.4 to 0.6 of the four highest measured constants, those of Nb₂O₅, SrTa₂O₆, LaLuO₃ and a bismuth borate.", "electronic_dielectric_constant": 4.07, "static_dielectric_constant": 20.3, "mean_born_charges_e": {"O": -2.45, "Ta": 6.36, "W": 5.87}}, "run_times": ["r²SCAN+rVV10 relaxation, perturbation theory with a field and Allen–Feldman sums in our DFT code, 6 runs (100 to 104 atoms): 450 to 638 s each on 16 vCPUs (AMD EPYC)."]}